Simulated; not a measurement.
{"subject": "Segregation of S in place of Al to the metastable form of the coincidence interface of IrAl(110) with O-terminated α-quartz SiO2(0001)", "series": ["Guests in place of Al at the metastable form of the coincidence interface of IrAl(110) with O-terminated α-quartz SiO2(0001), in which the guest changes", "S in place of Al at the interfaces of IrAl (CsCl type), in which the other material or the faces that meet changes"], "method": "Plane-wave PAW r²SCAN, at a cutoff of 570 eV, with no spin–orbit coupling, zero-point energy or entropy. The periodic cell has 228 sites and one guest for every 1.27 nm² of the interface, 8.5 Å from its images. Its size is fixed, and its second interface, whose atoms are held, is 12.9 Å away across the IrAl. The learned potential PET-MAD proposed forms at the interface from 70 starts. r²SCAN relaxed 7 of those forms, mostly the likeliest to be lowest. The perfect crystal, in a cell of 128 sites, was searched likewise. Throughout, the perfect crystal included, the guest replaces one Al atom. It may prefer another sort of site, which isn't compared here. A guest beside a vacancy wasn't tried, and a large one may lie lower there. Nor was it tried on the sites of the SiO2 or inside that, where it may lie lower. Relaxations ran to 0.015 eV/Å, looser than the program's default, on 3 k-points with a Gaussian smearing of 0.25 eV. Each energy is a single point on 19 k-points, at a smearing of 0.15 eV, with a search for lower electronic states, extrapolated to no smearing. In those the program solves a few k-points and interpolates to the rest, which isn't its default, and the search's trials take a coarser mesh. The other cells' meshes are about as dense. The other methods are such single points on r²SCAN's lowest structures, scaled to their own volume of IrAl: PBEsol (510 eV, lengths × 0.9984) and RPBE (510 eV, lengths × 1.0128). Neighbours are an element's atoms up to 1.25 times as far as its nearest. A segregation energy is a form's energy less that of the guest's lowest form in the perfect crystal, so a negative one means that the interface binds it. The perfect crystal's lowest form was also relaxed in r²SCAN in a cell of 432 sites. That changes its lowest energy by -0.26 eV in r²SCAN, and the segregation energies count from there. PBEsol and RPBE take r²SCAN's change. Whether the guest would dissolve or precipitate isn't tested.", "known_errors": "In our tests on 6 cases at interfaces, twice the area moved the lowest segregation energy by 0.04 eV on average (8% of the mean size, and at most 0.11 eV), and the change in the work of separation by 0.07 eV on average (8% of the mean size, and at most 0.18 eV). Harder searches on other potentials found a form over 0.05 eV lower, in the bulk or at the interface, in none of 20 random cases, and on the faces in 4 of 20. None of those tests had a compound wire or SiO2. Perfect IrAl is barely stable against vacancies, and in r²SCAN slightly unstable. ", "lab_check": "Too few measurements could be compared to pass or fail our segregation energies at interfaces. Against the only one, a loosely measured enthalpy at Al's interface with Al₂O₃, r²SCAN bound the guest too weakly, by 57% of the measured size.", "clean_interface": {"method": "r²SCAN", "surface_cells_of_wire_and_partner": [10, 6], "angle_between_their_shortest_lattice_vectors_deg": 0.0, "wire_strain_percent": 0, "partner_principal_strains_percent": [1.4, -0.6], "wire_thickness_A": 12.9, "partner_thickness_A": 11.5, "wire_atoms_in_a_full_layer": 20, "wire_atoms_added_at_the_interface": 6, "wires_outer_layers": [{"atoms": 6, "spacing_from_the_partners_first_layer_A": 0.52}, {"atoms": 20, "spacing_from_the_partners_first_layer_A": 2.44}], "pairs_across_the_interface": {"Al-O": {"shortest_A": 1.7, "within_2.24_A": {"pairs_per_nm2": 13.4, "mean_A": 1.83}}, "Al-Si": {"shortest_A": 3.05}, "Ir-O": {"shortest_A": 2.27, "within_2.48_A": {"pairs_per_nm2": 0.8, "mean_A": 2.27}}, "Ir-Si": {"shortest_A": 3.68}}, "work_of_separation_J_m2": 6.34, "parted_face": "The faces keep the interface's own arrangement or number of atoms, so they aren't both perfect.", "work_of_adhesion_against_a_perfect_face_J_m2": 5.12, "work_of_parting_one_layer_within_the_wire_J_m2": 3.81, "bonds_that_the_partners_bare_face_formed_A": {"O-O": [1.61, 1.61, 1.61, 1.61, 1.62, 1.62]}, "partner": "Every layer of it has distorted, by 0.19 to 0.88 Å.", "found_by": "learned potentials' searches over translations and the number of the wire's formula units, with the lowest forms relaxed in r²SCAN. The orientation and termination were chosen, and the interface was kept sharp.", "antisites": "The clean interface already has Ir on sites of the crystal's Al (1.3 to 1.4 Å from the plane). Sites here are named by their atoms in the clean cell. So a guest or vacancy in such an atom's place is really on the other sublattice, and its binding includes that antisite's removal, while the other element in its place restores the crystal's order."}, "doubts": ["Some of these results are doubtful; see the notes after them."], "in_the_perfect_crystal": [{"form": "in place of Al", "r²SCAN": {"site_without_the_guest": {"neighbours": "8 Ir at a mean 2.59 Å and 6 Al at a mean 2.99 Å", "Voronoi_volume_A3": 13.4}, "guest_off_that_site_A": 0.44, "guest_to_neighbours_A": {"Ir": [2.38, 2.38, 2.38, 2.39, 2.91, 2.92, 2.92, 2.92], "Al": [2.63, 3.05, 3.05, 3.05, 3.05]}, "guest_Voronoi_volume_A3": 13.6, "largest_move_of_the_host_A": 0.08, "guest_Bader_charge_e": -0.39}}], "at_the_interface": [{"form": "off its site, on the plane, with one Al site left empty 2.8 Å away", "such_places_per_nm2": 0.79, "r²SCAN": {"site_without_the_guest": {"neighbours": "1 O at a mean 1.89 Å and 7 Ir at a mean 2.83 Å", "Voronoi_volume_A3": 15.5}, "guest_off_that_site_A": 2.8, "guest_to_neighbours_A": {"Ir": [2.22, 2.26, 2.28], "O": [2.92, 3.14, 3.17, 3.23, 3.23]}, "guest_Voronoi_volume_A3": 17.8, "largest_move_of_the_host_A": 0.4, "guest_Bader_charge_e": -0.21, "segregation_energy_eV": -3.29}}, {"form": "off its site, on the plane, with one Al site left empty 3.1 Å away", "such_places_per_nm2": 0.79, "r²SCAN": {"site_without_the_guest": {"neighbours": "2 O at a mean 1.75 Å", "Voronoi_volume_A3": 14.7}, "guest_off_that_site_A": 3.09, "guest_to_neighbours_A": {"Ir": [2.19, 2.28, 2.33], "O": [2.97, 3.05, 3.19, 3.22, 3.22, 3.68], "Al": [2.97, 3.28, 3.32, 3.59, 3.65]}, "guest_Voronoi_volume_A3": 17.8, "largest_move_of_the_host_A": 1.0, "guest_Bader_charge_e": -0.21, "segregation_energy_eV": -3.15}}, {"form": "in place of Al, 0.8 Å from the plane", "such_places_per_nm2": 0.79, "r²SCAN": {"site_without_the_guest": {"neighbours": "7 Ir at a mean 2.64 Å and 4 Al at a mean 3.07 Å", "Voronoi_volume_A3": 17.5}, "guest_off_that_site_A": 1.07, "guest_to_neighbours_A": {"Ir": [2.3, 2.31], "Al": [2.78, 2.81, 3.33], "O": [2.97, 3.33, 3.65]}, "guest_Voronoi_volume_A3": 20.3, "largest_move_of_the_host_A": 0.37, "guest_Bader_charge_e": -0.52, "segregation_energy_eV": -3.02}}, {"form": "off its site, on the plane, with one Al site left empty 2.6 Å away", "such_places_per_nm2": 0.79, "r²SCAN": {"site_without_the_guest": {"neighbours": "6 Ir at a mean 2.58 Å, 5 Al at a mean 3.05 Å and 3 O at a mean 3.64 Å", "Voronoi_volume_A3": 17.2}, "guest_off_that_site_A": 2.62, "guest_to_neighbours_A": {"Ir": [2.24, 2.25, 2.3], "O": [2.89, 3.06, 3.08, 3.29, 3.46], "Al": [3.02, 3.08, 3.65, 3.76]}, "guest_Voronoi_volume_A3": 18.4, "largest_move_of_the_host_A": 0.35, "guest_Bader_charge_e": -0.3, "segregation_energy_eV": -2.91}}, {"form": "in place of Al, 0.4 Å from the plane", "such_places_per_nm2": 0.79, "r²SCAN": {"site_without_the_guest": {"neighbours": "1 O at a mean 1.91 Å", "Voronoi_volume_A3": 15.7}, "guest_off_that_site_A": 1.33, "guest_to_neighbours_A": {"Ir": [2.2, 2.34, 2.36], "O": [2.81, 3.25]}, "guest_Voronoi_volume_A3": 20.0, "largest_move_of_the_host_A": 0.96, "guest_Bader_charge_e": -0.3, "segregation_energy_eV": -2.79}}, {"form": "in place of Al, 0.7 Å from the plane (the roomiest site)", "such_places_per_nm2": 0.79, "r²SCAN": {"site_without_the_guest": {"neighbours": "8 Ir at a mean 2.75 Å and 4 Al at a mean 3.12 Å", "Voronoi_volume_A3": 18.0}, "guest_off_that_site_A": 1.43, "guest_to_neighbours_A": {"Ir": [2.28, 2.32, 2.32], "Al": [2.76, 3.13], "O": [2.91, 3.17]}, "guest_Voronoi_volume_A3": 20.1, "largest_move_of_the_host_A": 0.29, "guest_Bader_charge_e": -0.38, "segregation_energy_eV": -2.64}}, {"form": "off its site, on the plane, with one Al site (the tightest) left empty 3.0 Å away", "such_places_per_nm2": 0.79, "r²SCAN": {"site_without_the_guest": {"neighbours": "3 O at a mean 1.93 Å", "Voronoi_volume_A3": 12.2}, "guest_off_that_site_A": 3.03, "guest_to_neighbours_A": {"Ir": [2.2, 2.29, 2.36], "O": [2.55, 2.9, 3.13], "Al": [2.93, 3.39, 3.42, 3.58, 3.61]}, "guest_Voronoi_volume_A3": 16.4, "largest_move_of_the_host_A": 0.62, "guest_Bader_charge_e": -0.09, "segregation_energy_eV": -0.82}}], "lowest_form": {"segregation_energy_eV": {"r²SCAN": -3.29, "PBEsol": -2.48, "RPBE": -2.7}, "agreement": "The methods agree on the sign. In r²SCAN, PBEsol and RPBE the interface binds the guest. They span 0.81 eV, or 25% of the largest."}, "cohesion": {"method": "The cell is parted between its two materials by 13 Å of vacuum, with a dipole correction, and relaxed. The change in the work of separation is the guest's energy on the faces less that in its lowest form at the interface (Rice and Wang's measure), so a positive one strengthens it and a negative one embrittles it. This is ideal brittle parting, with no plasticity, and it matters only as far as the guest gathers there. r²SCAN relaxed 6 of the potential's forms on the faces. The two materials stay joined at the cell's second interface.", "lab_check": "This sort missed its lab check, of the sign of a guest's effect on adhesion. With the guest in the lowest form that counted on either face, r²SCAN (in some cases r²SCAN+rVV10) had the right sign in 12 of 13 cases where it lowers a measured adhesion, and in 6 of 11 where it raises one (3 of 11 before we found values on oxides' faces unsound, and stopped counting them). With the guest kept on the wire's face those were 9 of 13 and 9 of 11. Most of the measurements are loose, and a bare face can be far more reactive than a real one.", "doubts": ["The bare oxygen-rich face is far more reactive than a real one, and the lowest way of pairing its oxygens wasn't searched for.", "Some of these results are doubtful; see the notes after them."], "with_the_guest_on_the_face_of_the_wire": {"form": "0.1 Å beneath the outermost plane of the face of IrAl, with one Al site left empty 3.0 Å away", "r²SCAN": {"site_without_the_guest": {"neighbours": "2 Ir at a mean 2.50 Å and 3 Al at a mean 2.90 Å"}, "guest_off_that_site_A": 3.04, "guest_to_neighbours_A": {"Al": [2.32, 2.43], "Ir": [2.33, 2.48]}, "largest_move_of_the_host_A": 0.3, "guest_Bader_charge_e": -0.99, "change_in_work_function_eV": -0.08, "segregation_energy_eV": -6.01}, "change_in_work_of_separation_eV_per_guest": {"r²SCAN": -2.71, "PBEsol": -2.79, "RPBE": -2.57}, "at_this_coverage": {"r²SCAN": {"J_m2": -0.34, "percent_of_the_clean_work": -5.4}}, "agreement": "The methods agree on the sign. In r²SCAN, PBEsol and RPBE it lowers the work of this parting, which may not be the easiest. They span 0.22 eV, or 8% of the largest."}, "with_the_guest_on_the_face_of_the_other_material": "No value is given. That parting may be the easier one.", "notes_on_the_results": {"doubts": ["In r²SCAN, on the faces, the cell without the guest is magnetic, which may be an artefact.", "The clean IrAl parts more easily within itself, so this isn't where the joint would break, and its own atoms may also gain by staying on the other face.", "So its faces are metastable, and the value of a guest that disturbs them is unsure by up to about 3.0 eV."]}}, "structure": {"about": "The lowest form at the interface, relaxed in r²SCAN, in Å, from the guest outwards. The interface is normal to z.", "cell": [[0.0, 8.467, 0.0], [-14.968, 0.0, 0.0], [-0.596, -0.987, 24.381]], "atoms": "S 0.00 0.00 0.00; Ir -0.07 -1.84 -1.23; Ir 1.49 0.54 -1.61; Ir -1.48 0.55 -1.64; O -1.71 1.35 1.95; O -2.89 -0.82 0.92; O 1.28 -0.54 2.85; Al -2.89 1.13 0.71; O 0.08 3.06 1.01; O 2.88 -1.20 0.85; Al 3.32 0.49 0.44; Si -0.62 2.47 2.33; Al 2.89 -1.66 -1.02; Al -3.05 -1.48 -0.86; Si 2.11 -1.77 2.22; O 1.18 -2.98 1.81; Al -0.03 0.60 -3.68; O 0.49 1.89 3.37; Al 0.56 -3.85 0.45; Si 1.10 0.55 4.03; Ir -1.53 -1.55 -3.63; Si -3.10 -1.74 2.30; Ir 1.43 -1.56 -3.69; Ir -3.10 2.60 -1.34; O -1.83 -2.16 3.24; Al 3.05 2.66 -1.52; O 3.71 1.41 1.80; Ir -1.82 -3.66 -1.53; Ir 1.65 -3.73 -1.73; Ir 4.41 0.45 -1.71; Al 2.95 0.53 -3.73; Ir 1.51 2.65 -3.71; Ir -1.60 2.65 -3.68; Al -3.11 0.53 -3.63; Ir -4.68 0.43 -1.52; O -1.41 3.71 3.03; O -4.06 2.61 1.52; O 3.27 -2.19 3.28; Al -0.10 -3.74 -3.55; O 0.08 -0.01 5.17; O -4.02 -0.73 3.19; O -3.77 -3.10 1.79; O 2.54 0.82 4.71; Si -1.39 -3.52 4.05; Al -3.68 4.12 0.58; O -2.49 0.58 4.94; O 0.08 -3.30 4.68; Si 4.77 2.53 2.21; Si -3.97 0.35 4.39; Al -0.06 -1.58 -5.73; Ir 4.45 -3.60 -1.71; Ir -1.55 0.52 -5.79; Ir 4.42 -1.58 -3.77; Al -3.07 -3.66 -3.65; Ir 1.43 0.53 -5.83; Al 2.97 -3.68 -3.79; Ir -4.57 -1.56 -3.68; Ir -4.62 -3.60 -1.63; Si -1.29 0.25 5.97; O 3.98 3.83 2.76; O -4.57 1.77 3.91; Al -0.06 2.66 -5.73; Al 5.92 -1.54 -1.56; Si -5.28 2.38 2.60; Al -6.37 0.49 0.45; Ir 4.49 2.66 -3.72; Ir -4.57 2.65 -3.72; Al -6.18 -1.76 -0.84; O 5.67 3.00 0.93; Si 3.73 -3.58 3.95; Ir 5.89 2.63 -1.30; Al -3.05 -1.57 -5.70; Al 2.91 -1.58 -5.79; O -6.30 1.39 1.89; O -6.59 -1.25 0.97; Si 3.70 0.25 5.68; Al -6.06 2.73 -1.53; O 2.59 -4.12 4.96; O -2.40 -3.90 5.26; O 5.79 2.03 3.36; Al 2.93 2.65 -5.79; Si 1.18 -3.88 5.71; Al -3.02 2.65 -5.75; Ir -1.54 -3.69 -5.77; Al 5.93 0.53 -3.74; Ir 1.42 -3.70 -5.81; O 6.52 -0.40 2.70; O 5.10 0.04 4.91; Al -6.05 0.54 -3.66; O 6.31 -2.78 1.63; O -1.70 -1.08 6.80; Al 5.98 -3.83 0.33; O 0.73 3.17 6.35; O 3.30 -1.19 6.30; O -1.16 1.49 7.00; Ir 4.43 0.53 -5.85; Ir -4.54 0.54 -5.80; Si 6.26 0.61 3.94; O -4.96 -0.16 5.57; O 1.35 -2.81 6.91; Ir 7.41 0.51 -1.67; O -4.90 -3.33 4.89; O -6.05 3.74 2.97; O 5.11 -3.34 4.76; Si 7.33 -1.70 2.19; O -6.76 -2.24 3.43; Al 5.93 -3.67 -3.72; Al -0.05 0.54 -7.93; Al -6.05 -3.68 -3.70; Si -0.13 2.59 7.59; O 3.88 1.29 6.91; Si 2.36 -1.72 7.51; Si -3.83 -3.81 5.98; Ir -1.55 -1.57 -7.87; Ir 1.44 -1.60 -7.90; Ir 4.44 -3.71 -5.86; Ir -4.54 -3.70 -5.80; O 1.57 -0.47 8.13; Si -6.28 -3.61 4.12; Ir 7.39 -3.64 -1.71; Al 5.93 -1.58 -5.79; Ir -1.54 2.65 -7.86; Ir 1.44 2.66 -7.90; Ir 7.43 -1.57 -3.75; Al -6.02 -1.57 -5.77; Al 2.92 0.53 -7.96; Si -2.75 -1.68 7.86; Al -3.05 0.54 -7.92; O -3.76 -2.72 7.16; O -4.31 3.26 6.67; Ir 7.38 2.66 -3.69; Al 5.94 2.65 -5.80; Al -0.07 -3.70 -7.93; Al -6.06 2.65 -5.77; O -7.34 0.81 4.78; Si -6.43 0.32 6.02; O 0.80 1.91 8.71; O 5.67 3.11 6.40; O -0.94 3.81 8.27; Ir 4.42 -1.57 -7.91; Ir -4.53 -1.58 -7.86; Al -3.02 -3.69 -7.89; Al 2.94 -3.69 -7.95; Si 4.73 2.49 7.55; O -3.71 -0.54 8.48; Si 6.14 -3.92 5.86; Si 0.96 0.41 9.32; Ir 4.43 2.64 -7.91; Ir 7.43 0.53 -5.83; Ir -4.54 2.66 -7.87; O 3.23 -2.37 8.69; O -1.99 -2.42 9.06; O -6.28 1.53 7.09; O 3.77 3.61 8.17; Si -5.31 2.61 7.76; O -0.42 -0.21 9.80; O -7.13 -0.95 6.70; O 6.19 -2.92 7.14; O -7.37 -4.10 5.20; Al 5.94 0.54 -7.95; Al -6.03 0.54 -7.92; Al -0.07 -1.57 -9.97; Ir -1.56 0.57 -9.98; Ir 1.46 0.53 -10.00; Ir 7.43 -3.70 -5.83; O -4.43 1.91 8.93; Si -3.98 0.54 9.61; Si -1.56 -3.89 9.54; Al -0.03 2.62 -10.09; O 5.95 -0.67 8.53; Al 5.92 -3.69 -7.95; Al -3.03 -1.59 -10.03; O 5.67 1.93 8.76; Si 6.97 -1.69 7.82; Al -6.03 -3.69 -7.93; Al 2.94 -1.60 -10.11; Si 3.44 -3.82 9.37; Al -3.05 2.67 -9.95; Ir -1.54 -3.71 -9.99; Ir 1.44 -3.71 -10.02; Al 2.96 2.65 -10.05; O 1.90 0.50 10.65; Ir 7.43 -1.58 -7.88; Ir 4.43 0.52 -10.03; Ir -4.54 0.53 -9.99; O -2.74 0.48 10.71; O -2.79 3.74 10.13; Ir 7.43 2.66 -7.89; O -6.27 3.72 8.45; Si 5.88 0.56 9.57; O 2.19 -4.33 10.23; O -0.55 -3.72 10.81; Al -1.02 -0.26 11.43; Ir -4.52 -3.67 -9.94; Ir 4.42 -3.69 -10.00; O -6.97 -2.25 8.95; O 4.69 0.31 10.65; Al -6.03 -1.57 -9.96; Al 5.95 -1.60 -10.02; O -5.10 0.09 10.74; Al 5.95 2.66 -10.01; Al -6.02 2.64 -9.99; O 4.69 -3.65 10.41; Ir 1.29 -1.37 -11.98; Ir -1.49 -1.38 -11.97; Si -6.50 -3.64 9.60; O -5.15 -3.49 10.48; Al 2.38 -0.53 12.04; Ir -1.68 2.82 -11.97; Ir 1.55 2.73 -12.04; Ir 7.43 0.55 -9.97; Al -3.73 -0.45 12.16; Ir -4.60 -1.46 -11.96; Al -3.90 -4.48 11.46; Ir 4.55 -1.52 -12.03; Ir 7.43 -3.70 -9.99; O -7.71 0.65 10.45; Al -0.03 4.65 -12.15; Al 2.29 -4.58 11.97; Ir -4.51 2.90 -11.94; Ir 4.56 2.90 -11.99; Al -6.69 -0.29 11.62; Al 5.90 0.58 -12.19; Al 5.58 -4.59 11.63; O -7.62 -4.10 10.74; Al -6.07 -3.66 -12.10; Ir 7.52 -1.34 -11.97; Ir 7.47 2.77 -11.96"}, "notes_on_the_results": {"doubts": ["The clean interface is only metastable. ", "In r²SCAN, at the interface, the cell without the guest is magnetic, which may be an artefact."]}, "run_times": ["relaxations with the learned potential PET-MAD, which propose the guest's sites, 3 runs (128 to 228 atoms): 60 to 1,336 s each on 16 vCPUs (AMD EPYC).", "r²SCAN relaxation, 3 runs (128 atoms): 80 to 261 s each on 8 vCPUs (AMD EPYC, Intel Xeon).", "r²SCAN single point, with a search for lower electronic states, in the DFT code, 7 runs (128 to 228 atoms): 34 to 269 s each on one H200.", "r²SCAN single point, with a search for lower electronic states, in the DFT code, 2 runs (128 atoms): 322 to 476 s each on 16 vCPUs (AMD EPYC).", "PBEsol stresses of the perfect crystal, for its lattice, in the DFT code (2 atoms): 8 s on 16 vCPUs (AMD EPYC).", "PBEsol single point, with a search for lower electronic states, in the DFT code, 2 runs (128 atoms): 143 to 207 s each on 16 vCPUs (AMD EPYC).", "RPBE stresses of the perfect crystal, for its lattice, in the DFT code (2 atoms): 8 s on 16 vCPUs (AMD EPYC).", "RPBE single point, with a search for lower electronic states, in the DFT code (128 atoms): 135 s on 16 vCPUs (AMD EPYC).", "RPBE single point, with a search for lower electronic states, in the DFT code, 6 runs (128 to 228 atoms): 27 to 86 s each on one H200.", "r²SCAN relaxation, 11 runs (228 atoms): 19 to 34 s each on one H200.", "r²SCAN relaxation, 11 runs (228 atoms): 368 to 725 s each on 16 vCPUs (AMD EPYC, Intel Xeon).", "r²SCAN single point, with a search for lower electronic states, in the DFT code, 6 runs (228 atoms): 904 to 1,402 s each on 32 vCPUs (AMD EPYC).", "PBEsol single point, with a search for lower electronic states, in the DFT code, 5 runs (228 atoms): 28 to 55 s each on one H200.", "r²SCAN single point, with a search for lower electronic states, in the DFT code, 3 runs (128 to 432 atoms): 61 to 113 s each on one H100.", "r²SCAN relaxation (432 atoms): 50 s on one H100."]}